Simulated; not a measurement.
{"formula": "Mn2SiO4", "space_group": "Pnma", "property": "relaxed structure and ground state", "method": {"name": "revPBE+D3", "program": "dft", "in_general": "The crystal is relaxed with density functional theory in a plane-wave PAW code, using revPBE+D3, with spin. That is revPBE, a GGA functional, with the D3(BJ) correction for dispersion forces. DFT starts from a learned potential's guess (PET-MAD or PET-OMat) where that lies near the starting structure, and from the starting structure too where the guess goes far. A few collinear magnetic orders are tried wherever a moment survives, and the relaxation keeps the starting symmetry unless such an order lowers it. All this is at 0 K, for perfectly ordered crystals, without zero-point energy, spin–orbit coupling or a Hubbard U."}, "caution": "Some of these results are doubtful; see the notes after them.", "values": {"volume_Å3_per_atom": 11.46, "density_g_per_cm3": 4.18, "formation_energy_eV_per_atom": -2.032, "band_gap_eV": 1.47, "least_direct_gap_eV": 1.54, "magnetic_order": "antiferromagnetic", "net_spin_moment_μB_per_formula_unit": 0.0, "largest_atomic_spin_moment_μB": 4.13}, "structure": {"cell": {"a": 10.461, "b": 6.255, "c": 4.903}, "sites": [["Mn", "4a", 0, 0, 0], ["Mn", "4c", 0.2171, 0.25, 0.4796], ["Si", "4c", 0.4025, 0.25, 0.9248], ["O", "4c", 0.0493, 0.25, 0.7125], ["O", "4c", 0.4059, 0.25, 0.2573], ["O", "8d", 0.1658, 0.5389, 0.2833]], "relaxed_in": "revPBE+D3", "starting_structure": "a measured one from the Crystallography Open Database", "before_relaxation": {"space_group": "Pnma", "cell": {"a": 10.6, "b": 6.258, "c": 4.903}, "sites": [["Mn", "4a", 0, 0, 0], ["Mn", "4c", 0.2197, 0.25, 0.488], ["Si", "4c", 0.4034, 0.25, 0.9275], ["O", "4c", 0.044, 0.25, 0.711], ["O", "4c", 0.4069, 0.25, 0.2577], ["O", "8d", 0.1636, 0.5417, 0.2874]]}}, "measured": ["Measured at an unlisted temperature: a = 10.600 Å, b = 6.258 Å and c = 4.903 Å (Yamazaki and Toraya, Journal of Applied Crystallography, 1999; COD 9015849). The relaxed volume is 1.4% smaller. In the measured cell, the relaxed fractional coordinates put every atom within 0.06 Å of its measured place."], "notes_on_the_results": {"notes": ["Relaxed Mn₂SiO₄: space group Pnma, 28 atoms in the primitive cell, 11.46 Å³ per atom, 4.18 g/cm³", "Neighbours: Mn1 has 6 O (2 at 2.17, 2 at 2.20 and 2 at 2.24 Å) [MnO₆ octahedron, angles 73 to 107°]. Mn2 has 6 O at 2.09 to 2.34 Å [MnO₆ octahedron, uneven bonds, angles 69 to 117°]. Si has 4 O (1 at 1.63, 2 at 1.65 and 1 at 1.68 Å) [SiO₄ tetrahedron, angles 103 to 115°]. O1 has 1 Si at 1.68 Å and 3 Mn (1 at 2.09 and 2 at 2.17 Å). O2 has 1 Si at 1.63 Å and 3 Mn (2 at 2.20 and 1 at 2.26 Å). O3 has 1 Si at 1.65 Å and 3 Mn (1 at 2.12, 1 at 2.24 and 1 at 2.34 Å). The shortest Mn–Si distance is 2.80 Å, Mn–Mn 3.13 Å and Si–Si 3.81 Å.", "Formation energy: −2.032 eV per atom, from antiferromagnetic γ-Mn (space group I4/mmm, not its usual form), Si (space group Fd-3m) and O₂ molecules.", "D3's coefficients for Mn aren't steady in this crystal. As its lengths go from 85% to 102%, their change moves D3's energy by 219 meV per atom, by the program s-dftd3. In our tests of HSE06+D3, crystals in which it moved by over 8 meV per atom typically came out 2% larger in volume than in r²SCAN+rVV10, and others 3% smaller. So this cell and its energy may be false.", "Magnetism: antiferromagnetic, with no net moment. Spins are parallel out to 3.35 Å, and opposed in all of the Mn1–Mn2 pairs at 3.62 Å and in all at 3.76 Å. The spins form alternating (001) layers, 2.5 Å apart. The moments within atomic spheres, whose radii are about 0.4 of each atom's shortest bond and so grow with it, are Mn1 ±4.13, Mn2 ±4.05, O1 ±0.04, O2 ±0.08 μB.", "This is the lowest state found from 38 collinear starts. On the structure relaxed from parallel spins, rougher runs with fewer k-points give the states these energies in meV per Mn, by the share of pairs that are opposed: this order (none of Mn1–Mn1 at 3.14 Å and all of Mn1–Mn2 at 3.67 Å), −66; all of Mn1–Mn1 at 3.14 Å, half of Mn1–Mn2 at 3.67 Å and all of Mn1–Mn1 at 5.82 Å, −65; all of Mn1–Mn1 at 3.14 Å, half of Mn1–Mn2 at 3.67 Å and half of Mn1–Mn1 at 5.82 Å, −65; parallel, 0. With each relaxed and with the full k-points, this state lies 70 meV per Mn below parallel spins. The list leaves out further states, from −65 up.", "By our own fit to the orders' energies, the Mn1–Mn1 pairs at 3.14 Å favour opposed spins, yet this order has them parallel. So a non-collinear order, which this search leaves out, is likely to be lower.", "Band gap (revPBE+D3): 1.47 eV, indirect, from the zone-boundary point k = (0, 0, 0.5) to Γ. The least direct gap is 1.54 eV, at Γ. Here k is in the reciprocal axes of the conventional cell."], "on_the_method": {"caveats": ["D3's coefficients for Mn aren't steady in this crystal. As its lengths go from 85% to 102%, their change moves D3's energy by 219 meV per atom, by the program s-dftd3. In our tests of HSE06+D3, crystals in which it moved by over 8 meV per atom typically came out 2% larger in volume than in r²SCAN+rVV10, and others 3% smaller. So this cell and its energy may be false.", "D3's coefficients change steeply with this crystal's size, which may have given it a false cell, energy, modulus or magnetic order."]}}, "run_times": {"this_calculation": ["The learned potential PET-OMat, first guess at the structure, which DFT may not use (28 atoms): 11 s on 4 vCPUs (Intel Xeon).", "revPBE+D3 single point, 36 runs (28 atoms, spin-polarised): from 11 s to 54 s (both of those: 16 k-points, light settings) on 4 vCPUs, summing to 14 min.", "revPBE+D3 single point, 6 runs (spin-polarised): from 9 s to 19 s (both of those: 56 atoms, 12 k-points, light settings) on 16 vCPUs (AMD EPYC), summing to 80 s.", "revPBE+D3 relaxation, 3 runs (28 atoms, 36 k-points, spin-polarised): from 38 s (8 steps) to 58 s (7 steps) on 16 vCPUs (AMD EPYC), summing to 2.3 min.", "revPBE+D3 single point with band energies, 2 runs (28 atoms, 120 k-points, spin-polarised): 25 s (bands at 20 k-points) and 31 s (bands at 89 k-points) on 16 vCPUs (AMD EPYC).", "s-dftd3, D3 dispersion energies at several volumes (28 atoms): 1 s on 4 vCPUs (AMD EPYC).", "Together these used 2.1 vCPU-hours."]}}